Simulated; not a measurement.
{"material": "amorphous SiO₂/largely crystalline HfO₂ with an oxide layer of 50% In and 50% Nb, at 10.9×10¹⁴ cations/cm²", "family": "thinner and thicker dipole layers between amorphous silica and largely crystalline hafnia", "design": {"dopant": "Nb", "codopant": "In", "share": 50, "cations": 12}, "added_cations_1e14_per_cm2": {"In": 5.44, "Nb": 5.44}, "method": "Learned potentials made this structure. NEP89 quenched the two films, and PET-MAD relaxed them, and then, with every mass set to 25 u, melted the middle of the stack at 5000 K, held it at 3200 K for 4.5 ps, cooled it to 1400 K in 9 ps and then to 100 K, and relaxed it. r²SCAN at 500 eV (PAW, Γ point, dipole correction) then relaxed it for up to 12 steps, towards 0.12 eV/Å. Atoms tagged 0 stayed where the potentials put them, and those tagged 2 moved as one body. The undoped stacks' and crystalline oxides' values were calculated beforehand in the DFT code, with the same PAW files. A threshold shift is the vacuum step of a blank, which is the same stack with a layer of HfO₂, less this stack's. The blank's layer has as many cations as this one. What HSE06 adds to the blank is taken from a blank with eight. No cell was tested for whether bonds still join the silica to the hafnia.", "check_against_measurements": "At this dose the method failed its check. With La, Al and Y, mean shifts from the blank were 0.37 V off, where predicting no shift gives 0.29, though the three came out in the measured order. From the stack with no layer, which wasn't the check's zero, they were 0.20 V off. The measured values were interpolated or scaled from other doses, and the other elements and quantities are unchecked at this one. No measured shift was compared for In. No measured shift was compared for Nb.", "limits": "There is no silicon channel, gate metal or fixed charge, and the layer was put at the interface by hand. The potentials have no explicit long-range electrostatics. PET-MAD's energies favour large dipoles more than r²SCAN's do, so it probably exaggerates differences between layers. The slab's free faces can set its gap. The melt's height is fixed by an assumed volume for each oxide, which the added thickness mostly repeats.", "note": "This is one small glass. Its step scatters from glass to glass by 0.6 to 1.2 V, depending on the layer, so only the mean of many is a prediction. A state's shares are as the DFT code divides it among the atoms, and another division would give other shares.", "zero_of_the_shifts": "The blank only adds HfO₂ to HfO₂, which should shift nothing, yet its vacuum step lies 0.41 ± 0.05 V from that of the stack with no layer, for an unknown cause. So the zero of these shifts is unsure by about that much, and those from the blank were mostly more negative than the measured ones. This layer's mean shift is negative from the blank and positive from the stack with no layer, so the calculation doesn't show which way it moves a threshold.", "threshold_shift_of_all_cells_V": {"mean": -0.185, "standard_error": 0.071, "cells": 127, "mean_from_the_stack_with_no_layer": 0.226}, "r2SCAN": {"vacuum_step_hafnia_less_silica_eV": -1.872, "slab_gap_eV": 3.134, "highest_filled_state_shares": {"O": 0.96, "Si": 0.03, "Hf": 0.0, "In": 0.01, "Nb": 0.0}, "lowest_empty_state_shares": {"O": 0.33, "Si": 0.0, "Hf": 0.04, "In": 0.01, "Nb": 0.62}, "threshold_shift_V": 0.824, "largest_force_left_eV_per_angstrom": 0.11, "dopants": {"In": {"effective_coordination_number": 4.69, "oxygen_bond_angstrom": 2.116, "share_of_its_oxygens_on_Si": 0.17, "share_of_its_oxygens_on_Hf": 0.46}, "Nb": {"effective_coordination_number": 4.87, "oxygen_bond_angstrom": 1.934, "share_of_its_oxygens_on_Si": 0.11, "share_of_its_oxygens_on_Hf": 0.52}}, "Si_O_Si_bridges": 44, "oxygens_on_one_Si": 8, "O_O_bonds": 0}, "structure_from_the_learned_potentials": {"cell_angstrom": [10.5, 10.5, 31.0], "elements": "O O Si O O Si O O O O Si Si O Si O O Si Si Si O Si O O O Si Si O O O O Si Si O O O O Si O O O O O Si O Si Si O Si O O O O Si O O O O O O O O Si O Si Si Si O O Si O O O O O Hf O O O O O O Hf Hf Hf Hf O Hf Hf O O O O O O O Hf O Hf O O O O O O Hf O Hf Hf O O Hf O Hf O O O O O Hf Hf Hf O O Hf O O O Hf O O O Hf Hf O O Hf O O O O Hf Hf O O O In O O O In O O O Nb In O O O O In O O In Nb O Nb O In O O Nb O O O Nb O O O Nb O", "tags": "100111001101111001110010100101000110100000010100001100010110011111110101211221212111122111112222212112211222112221221111111122221112212212112222111111111111111111111111111111111111", "positions_angstrom": [[1.097, 9.69, 12.887], [4.109, 6.675, 7.499], [1.584, 4.051, 8.023], [0.49, 2.171, 13.793], [4.778, 6.487, 11.125], [2.711, 3.422, 10.597], [2.352, 7.379, 5.746], [8.678, 5.124, 7.64], [7.691, 9.5, 10.09], [8.659, 3.465, 9.686], [1.629, 8.667, 6.467], [7.038, 7.473, 13.859], [1.051, 7.329, 14.141], [1.901, 8.737, 9.674], [7.14, 2.192, 11.496], [1.655, 8.47, 8.093], [7.398, 9.168, 8.556], [3.286, 6.884, 11.694], [0.24, 2.569, 12.27], [2.667, 5.615, 12.446], [3.836, 0.393, 6.324], [2.869, 3.189, 7.555], [4.729, 1.946, 12.734], [0.127, 3.354, 7.858], [1.987, 8.629, 13.701], [7.943, 5.652, 6.276], [7.91, 9.407, 5.456], [3.078, 9.819, 9.927], [6.96, 10.434, 7.635], [0.524, 9.305, 10.345], [5.672, 6.67, 7.919], [6.789, 10.482, 6.015], [5.194, 10.15, 5.774], [5.173, 0.924, 10.293], [7.149, 7.915, 12.302], [5.534, 3.272, 6.681], [0.069, 10.098, 11.69], [0.074, 8.82, 5.979], [6.182, 8.06, 8.615], [6.534, 6.389, 6.588], [7.602, 4.289, 5.403], [2.514, 9.981, 6.072], [3.943, 3.288, 6.325], [2.373, 7.382, 10.435], [9.007, 8.393, 6.181], [7.583, 9.374, 11.704], [3.984, 0.674, 7.93], [2.973, 6.073, 6.493], [8.116, 2.613, 7.306], [3.692, 1.853, 5.571], [6.304, 6.107, 14.286], [1.84, 4.345, 9.591], [9.042, 3.619, 8.154], [3.614, 4.779, 5.671], [7.008, 1.477, 5.37], [5.241, 9.238, 17.325], [8.846, 6.849, 5.629], [2.54, 9.359, 15.052], [6.871, 4.708, 11.211], [8.65, 8.45, 7.78], [5.913, 5.393, 8.887], [3.767, 0.725, 9.527], [0.069, 1.193, 11.406], [8.002, 3.5, 11.154], [5.813, 1.286, 11.752], [5.453, 5.133, 10.476], [10.196, 0.599, 16.302], [4.263, 3.998, 10.633], [7.038, 2.917, 6.14], [9.098, 9.658, 12.199], [1.665, 5.462, 7.245], [6.473, 10.391, 12.288], [0.497, 6.027, 25.623], [7.108, 1.211, 18.885], [3.176, 4.31, 21.343], [8.137, 7.768, 23.615], [5.417, 0.773, 23.81], [2.387, 9.493, 20.363], [8.182, 2.517, 25.569], [4.408, 2.636, 17.902], [0.492, 2.527, 25.628], [5.66, 2.492, 19.559], [3.27, 7.812, 21.3], [7.952, 7.714, 21.443], [0.384, 9.627, 20.546], [0.49, 9.53, 25.63], [6.89, 4.268, 25.196], [5.755, 5.919, 19.21], [4.187, 9.487, 22.057], [1.094, 4.434, 21.302], [6.825, 2.464, 21.396], [4.666, 0.759, 20.011], [8.137, 4.266, 23.611], [8.182, 9.514, 25.575], [5.416, 4.273, 23.806], [1.639, 7.778, 25.201], [0.167, 0.775, 23.812], [3.198, 0.649, 21.421], [2.887, 7.784, 23.614], [3.985, 6.038, 22.037], [8.116, 9.467, 17.739], [8.137, 0.765, 23.616], [5.416, 7.776, 23.808], [9.438, 0.882, 20.058], [5.106, 5.645, 15.811], [0.165, 7.778, 23.814], [4.301, 2.524, 24.095], [6.888, 7.769, 25.199], [3.932, 2.521, 21.971], [2.599, 0.468, 17.772], [1.637, 0.778, 25.204], [8.187, 6.012, 25.57], [9.553, 2.522, 24.098], [2.46, 6.066, 19.957], [5.74, 2.521, 25.623], [2.933, 9.529, 25.574], [4.836, 7.707, 19.9], [9.35, 2.607, 21.931], [8.01, 4.257, 21.357], [9.072, 0.867, 17.996], [0.347, 2.64, 20.346], [6.444, 5.286, 17.264], [9.374, 6.023, 21.919], [8.011, 0.81, 21.482], [2.888, 4.276, 23.61], [2.938, 6.028, 25.565], [2.935, 2.531, 25.572], [9.555, 6.022, 24.097], [1.184, 0.983, 21.237], [9.388, 9.598, 22.022], [9.499, 7.908, 20.124], [9.551, 9.525, 24.101], [6.886, 0.768, 25.201], [7.07, 4.121, 19.454], [5.744, 6.022, 25.62], [4.305, 6.025, 24.092], [9.527, 4.387, 19.854], [0.167, 4.273, 23.812], [4.131, 7.311, 15.509], [0.399, 2.191, 18.387], [1.642, 4.276, 25.199], [4.3, 9.525, 24.099], [5.74, 9.521, 25.627], [2.888, 0.782, 23.617], [4.122, 5.868, 17.805], [8.357, 4.48, 17.862], [7.042, 9.52, 20.951], [3.934, 4.283, 14.878], [10.47, 4.806, 14.816], [10.454, 2.618, 15.651], [9.369, 3.501, 12.089], [1.122, 7.647, 21.371], [8.754, 2.726, 16.9], [10.051, 6.623, 15.298], [1.226, 9.75, 16.718], [7.48, 7.17, 18.948], [4.737, 4.346, 20.067], [2.399, 2.894, 19.789], [1.697, 3.261, 11.886], [2.082, 5.238, 14.332], [9.028, 6.199, 16.922], [8.613, 7.231, 14.316], [5.76, 9.602, 19.262], [2.58, 2.236, 17.896], [0.38, 6.494, 18.68], [2.34, 6.554, 17.936], [10.302, 8.163, 16.466], [3.823, 2.234, 14.535], [2.793, 1.918, 9.997], [6.871, 6.031, 21.252], [4.72, 9.187, 15.607], [2.452, 8.299, 17.732], [2.103, 2.724, 16.082], [3.257, 8.126, 12.8], [0.406, 6.095, 20.535], [6.333, 8.701, 14.698], [10.476, 9.602, 18.569], [4.554, 0.518, 15.282], [9.09, 7.958, 18.137], [1.636, 5.878, 16.351]]}, "structure_after_r2SCAN": {"cell_angstrom": [10.5, 10.5, 31.0], "elements": "O O Si O O Si O O O O Si Si O Si O O Si Si Si O Si O O O Si Si O O O O Si Si O O O O Si O O O O O Si O Si Si O Si O O O O Si O O O O O O O O Si O Si Si Si O O Si O O O O O Hf O O O O O O Hf Hf Hf Hf O Hf Hf O O O O O O O Hf O Hf O O O O O O Hf O Hf Hf O O Hf O Hf O O O O O Hf Hf Hf O O Hf O O O Hf O O O Hf Hf O O Hf O O O O Hf Hf O O O In O O O In O O O Nb In O O O O In O O In Nb O Nb O In O O Nb O O O Nb O O O Nb O", "tags": "100111001101111001110010100101000110100000010100001100010110011111110101211221212111122111112222212112211222112221221111111122221112212212112222111111111111111111111111111111111111", "positions_angstrom": [[1.336, 9.797, 12.852], [4.109, 6.675, 7.499], [1.584, 4.051, 8.023], [0.342, 2.094, 13.724], [4.963, 6.529, 11.087], [2.772, 3.43, 10.612], [2.352, 7.379, 5.746], [8.678, 5.124, 7.64], [7.809, 9.52, 10.057], [8.671, 3.428, 9.671], [1.629, 8.667, 6.467], [7.583, 7.48, 13.785], [1.55, 7.49, 14.139], [1.978, 8.724, 9.656], [7.266, 2.124, 11.498], [1.655, 8.47, 8.093], [7.398, 9.168, 8.556], [3.477, 6.955, 11.606], [0.315, 2.603, 12.229], [2.868, 5.718, 12.421], [3.836, 0.393, 6.324], [2.869, 3.189, 7.555], [4.835, 1.842, 12.644], [0.127, 3.354, 7.858], [2.383, 8.815, 13.582], [7.943, 5.652, 6.276], [7.91, 9.407, 5.456], [3.143, 9.812, 9.923], [6.96, 10.434, 7.635], [0.629, 9.278, 10.38], [5.672, 6.67, 7.919], [6.789, 10.482, 6.015], [5.194, 10.15, 5.774], [5.288, 0.856, 10.236], [7.523, 7.881, 12.221], [5.534, 3.272, 6.681], [0.254, 10.177, 11.678], [0.074, 8.82, 5.979], [6.182, 8.06, 8.615], [6.534, 6.389, 6.588], [7.602, 4.289, 5.403], [2.514, 9.981, 6.072], [3.943, 3.288, 6.325], [2.509, 7.359, 10.361], [9.007, 8.393, 6.181], [7.792, 9.393, 11.665], [3.984, 0.674, 7.93], [2.973, 6.073, 6.493], [8.116, 2.613, 7.306], [3.692, 1.853, 5.571], [6.901, 6.104, 14.236], [1.854, 4.303, 9.601], [9.042, 3.619, 8.154], [3.614, 4.779, 5.671], [7.008, 1.477, 5.37], [5.83, 9.154, 17.217], [8.846, 6.849, 5.629], [3.069, 9.571, 14.859], [6.916, 4.65, 11.212], [8.65, 8.45, 7.78], [5.913, 5.393, 8.887], [3.84, 0.712, 9.529], [0.256, 1.254, 11.302], [8.067, 3.472, 11.148], [5.948, 1.196, 11.686], [5.528, 5.124, 10.469], [10.751, 0.714, 16.232], [4.304, 4.039, 10.653], [7.038, 2.917, 6.14], [9.264, 9.806, 12.195], [1.665, 5.462, 7.245], [6.592, 10.306, 12.255], [1.138, 6.212, 25.445], [7.617, 1.3, 18.748], [3.791, 4.486, 21.192], [8.778, 7.954, 23.436], [6.058, 0.958, 23.631], [3.009, 9.645, 20.205], [8.823, 2.702, 25.391], [4.972, 2.834, 17.732], [1.133, 2.713, 25.45], [6.191, 2.658, 19.449], [3.924, 8.003, 21.148], [8.53, 7.823, 21.236], [1.018, 9.791, 20.378], [1.131, 9.715, 25.452], [7.531, 4.453, 25.018], [6.366, 6.082, 19.081], [4.815, 9.685, 21.884], [1.71, 4.61, 21.128], [7.456, 2.599, 21.242], [5.242, 0.896, 19.82], [8.778, 4.451, 23.433], [8.823, 9.699, 25.397], [6.058, 4.458, 23.628], [2.28, 7.964, 25.022], [0.808, 0.96, 23.634], [3.8, 0.833, 21.238], [3.528, 7.97, 23.436], [4.607, 6.211, 21.863], [8.637, 9.567, 17.674], [8.778, 0.95, 23.438], [6.058, 7.961, 23.63], [10.054, 1.12, 19.82], [5.654, 5.726, 15.72], [0.806, 7.963, 23.636], [4.942, 2.709, 23.917], [7.529, 7.954, 25.021], [4.61, 2.695, 21.77], [3.15, 0.648, 17.665], [2.278, 0.963, 25.026], [8.828, 6.198, 25.391], [10.194, 2.708, 23.92], [3.07, 6.236, 19.79], [6.382, 2.706, 25.445], [3.574, 9.715, 25.396], [5.505, 7.887, 19.792], [9.998, 2.776, 21.752], [8.622, 4.389, 21.204], [9.55, 0.955, 17.836], [0.973, 2.843, 20.14], [7.038, 5.455, 17.165], [9.997, 6.201, 21.75], [8.662, 0.966, 21.308], [3.529, 4.461, 23.432], [3.579, 6.213, 25.386], [3.576, 2.716, 25.394], [10.196, 6.207, 23.919], [1.79, 1.16, 21.027], [10.059, 9.838, 21.844], [10.141, 8.083, 20.006], [10.192, 9.71, 23.923], [7.527, 0.953, 25.023], [7.657, 4.236, 19.327], [6.385, 6.207, 25.442], [4.946, 6.21, 23.914], [10.131, 4.568, 19.683], [0.808, 4.458, 23.634], [4.649, 7.371, 15.312], [1.07, 2.556, 18.14], [2.283, 4.461, 25.02], [4.941, 9.71, 23.921], [6.381, 9.706, 25.449], [3.529, 0.967, 23.439], [4.741, 6.073, 17.696], [8.93, 4.606, 17.736], [7.697, 9.68, 20.796], [4.547, 4.326, 14.795], [11.014, 4.883, 14.777], [10.954, 2.73, 15.584], [9.457, 3.543, 12.025], [1.759, 7.805, 21.235], [9.235, 2.805, 16.835], [10.602, 6.721, 15.181], [1.797, 9.89, 16.561], [8.14, 7.272, 18.959], [5.326, 4.522, 19.9], [3.039, 3.024, 19.655], [1.798, 3.308, 11.946], [2.65, 5.215, 14.323], [9.587, 6.358, 16.851], [9.181, 7.298, 14.168], [6.431, 9.794, 19.074], [3.135, 2.413, 17.72], [0.992, 6.698, 18.534], [2.955, 6.718, 17.8], [10.846, 8.297, 16.349], [4.365, 2.236, 14.544], [2.912, 1.919, 10.049], [7.469, 6.126, 21.163], [5.301, 9.224, 15.507], [3.044, 8.459, 17.524], [2.649, 2.752, 15.809], [3.551, 8.27, 12.6], [1.023, 6.285, 20.387], [6.934, 8.711, 14.655], [11.056, 9.729, 18.421], [5.238, 0.571, 15.291], [9.715, 8.084, 18.025], [2.26, 5.869, 16.301]]}, "run_times": ["melt and quench of 2 cells with the learned potential PET-MAD, 64 runs (180 atoms): 2,372 to 5,645 s each on 4 vCPUs (AMD EPYC, Intel Xeon).", "r²SCAN relaxation, 128 runs (180 atoms): 135 to 1,018 s each on 16 vCPUs (AMD EPYC, Intel Xeon).", "HSE06 single point, 4 runs (180 atoms): 771 to 895 s each on 16 vCPUs (AMD EPYC)."]}